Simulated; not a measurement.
{"formula": "C6H7IN2S", "space_group": "P-1", "property": "band gap", "method": {"name": "HSE06, without phonons or spin–orbit coupling, but for the values that name the coupling", "program": "dft", "known_error": ""}, "notes": ["The change that spin–orbit coupling makes to the gap is from HSE06 made self-consistent with it.", "Coordinates of k are in the reciprocal axes of the conventional cell."], "values": {"band_gap_eV": 2.2, "gap_type": "indirect, but nearly direct", "valence_top_at": "zone-boundary point k = (0, 0.5, −0.5)", "conduction_bottom_at": "Γ", "least_direct_gap_eV": 2.23, "least_direct_gap_at": "Γ", "band_gap_with_spin_orbit_eV": 2.05, "gap_type_with_spin_orbit": "direct, or nearly so", "least_direct_gap_with_spin_orbit_eV": 2.05}, "structure": {"cell": {"a": 4.339, "b": 8.051, "c": 12.619, "alpha": 101.42, "beta": 95.97, "gamma": 105.86}, "sites": [["C", "2i", 0.0088, 0.3787, 0.3413], ["C", "2i", 0.0335, 0.5735, 0.8396], ["C", "2i", 0.0807, 0.5291, 0.7325], ["C", "2i", 0.1419, 0.2414, 0.3075], ["C", "2i", 0.1812, 0.201, 0.1983], ["C", "2i", 0.2537, 0.1468, 0.3859], ["H", "2i", 0.0263, 0.5898, 0.5743], ["H", "2i", 0.0977, 0.5083, 0.9018], ["H", "2i", 0.1383, 0.2639, 0.05], ["H", "2i", 0.1851, 0.4227, 0.7078], ["H", "2i", 0.1709, 0.9214, 0.2648], ["H", "2i", 0.2911, 0.1013, 0.1636], ["H", "2i", 0.3655, 0.9192, 0.3928], ["N", "2i", 0.0946, 0.2941, 0.1299], ["N", "2i", 0.2706, 0.9865, 0.3437], ["S", "2i", 0.3679, 0.2475, 0.5195], ["I", "2i", 0.4128, 0.208, 0.8919]], "relaxed_in": "r²SCAN+rVV10", "starting_structure": "a measured one from the Crystallography Open Database"}, "ground_state": {"method": "r²SCAN+rVV10", "program": "dft", "energy_above_hull_meV_per_atom": 190, "band_gap_eV": 1.57, "band_gap_with_spin_orbit_eV": 1.43, "magnetic_order": "none"}, "run_times": {"this_property": ["HSE06 single point with band energies (34 atoms, 30 k-points, bands at 6 k-points): 22 s on 32 vCPUs (AMD EPYC).", "HSE06 single point with band energies (34 atoms, 12 k-points, bands at 2 k-points): 15 s on 16 vCPUs (AMD EPYC).", "HSE06+SOC single point with band energies (34 atoms, 12 k-points, bands at 2 k-points): 74 s on 32 vCPUs (AMD EPYC).", "Together these used 55 vCPU-minutes."]}}